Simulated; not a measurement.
{"formula": "TmPt2Si2", "space_group": "I4/mmm", "property": "plasma frequency and Fermi velocity", "method": {"name": "r²SCAN", "program": "Our DFT code and BoltzTraP2 26.3.1", "known_error": "In our tests on 28 metals, its plasma frequencies missed the measured ones by 13% in the median and were mostly too high, most of all in the magnets Fe and FeSn, at 1.7 and 2.6 times the measured."}, "notes": ["BoltzTraP2 interpolated the bands from 264 irreducible k-points. The sums over the Fermi surface are at 300 K, without spin–orbit coupling. The plasma frequency is Drude's, unscreened. All electrons are taken to have one mean free path λ, which isn't calculated. Correlations that make electrons heavier are left out.", "The remaining notes are on the crystal's structure and ground state.", "A real form can lie above another if it is made at high pressure or temperature. DFT can also misrank two forms, as r²SCAN puts rutile above anatase, and hcp Co above bcc.", "Tm is calculated as trivalent, with its 4f electrons held in the core, so their moment and levels are left out. Its PAW file is pslibrary's, regenerated with an added f projector that was set by agreement with VASP.", "The ground state's values with spin–orbit coupling are our DFT code's without it, plus the changes that VASP finds in r²SCAN, since our DFT code can't add it with our PAW files that hold 4f electrons in the core."], "caution": "The crystal's structure or ground state is in some doubt; see the notes after the results.", "structure": {"cell": {"a": 4.147, "c": 9.767}, "sites": [["Tm", "2a", 0, 0, 0], ["Pt", "4d", 0, 0.5, 0.25], ["Si", "4e", 0, 0, 0.3825]], "relaxed_in": "r²SCAN", "starting_structure": "a measured one from the Crystallography Open Database"}, "values": {"plasma_frequency_eV": 5.21, "rms_fermi_velocity_1e5_m_per_s": 5.82, "resistivity_times_mean_free_path_1e-16_ohm_m2": 11.1, "lowest_plasma_frequency_eV": 4.84, "highest_plasma_frequency_eV": 5.9, "resistivity_times_mean_free_path_along_best_axis_1e-16_ohm_m2": 9.12, "resistivity_times_mean_free_path_along_worst_axis_1e-16_ohm_m2": 12.5}, "ground_state": {"method": "r²SCAN", "program": "our DFT code", "energy_above_hull_meV_per_atom": 65, "magnetic_order_without_4f_moments": "none"}, "notes_on_the_results": {"notes": ["The plasma frequency is 4.84 eV in the ab plane and 5.90 along c, with a root mean square of 5.21. On their own k-mesh, these sums have 0.52 states per eV and atom at the Fermi level.", "The resistivity times λ is 12.5 × 10⁻¹⁶ Ω m² in the ab plane and 9.12 along c, with a harmonic mean of 11.1.", "The remaining notes are on the crystal's structure and ground state.", "The crystal lies 65 meV per atom above another structure of this formula, one built by analogy with a form of ErPt₂Si₂, in space group P4/nmm."]}, "run_times": {"this_property": ["Our DFT code, r²SCAN single point with band energies, 3 runs (5 atoms, 512 k-points): from 11 s (bands at 89 k-points) to 22 s (bands at 320 k-points) on 4 vCPUs (AMD EPYC), summing to 51 s.", "BoltzTraP2, band interpolation and Boltzmann transport, 2 runs (5 atoms, 4 bands): 8 s (89 irreducible k-points) and 9 s (264 irreducible k-points) on 4 vCPUs (Intel Xeon).", "Together these used 4.5 vCPU-minutes."]}}